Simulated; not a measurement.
{"formula": "Nb2V3Cr", "space_group": "R-3m", "property": "optical response and colour of a metal", "method": {"name": "r²SCAN", "program": "dft", "known_error": "In our tests on 21 metals, its reflectance near 633 nm missed the measured one by 4 percentage points in the median, but by 19 to 28 in copper, TiN and AuAl₂, and in an earlier test by 38 in VN."}, "notes": ["The spectrum is that of independent particles, without local fields or spin–orbit coupling. The free electrons' damping isn't calculated, but taken as 0.1 eV. The transitions between bands are smeared by 0.1 eV, and their lifetimes, which would smooth peaks and dips, are left out.", "A reflectance is a flat surface's at normal incidence, and the colour is that of its mirror reflection in daylight. They and ε are means over polarisations. The film is free-standing and has that mean ε, and the sunlight is AM1.5G. The sphere is far smaller than the wavelength, and a value for a range is a mean over photon energy.", "The lowest plasmon is taken as the first energy at which ε₁ rises through zero with an ε₂ under 2, or under 5 if that zero is sharp. The strongest peak of energy loss can lie far higher. Over 8 eV ε₁ often grazes zero, so the plasmon can be many eV wide, and another zero could have counted. Its energy hasn't been tested against measurement."], "values": {"unscreened_plasma_energy_of_free_electrons_eV": 3.15, "least_unscreened_plasma_energy_over_polarisations_eV": 2.93, "polarisation_of_plasmon_and_onset": "along c", "lowest_plasmon_eV": 10.22, "interband_onset_eV": null, "reflectance_percent": {"450 nm": 62, "550 nm": 64, "633 nm": 63, "650 nm": 64}, "permittivity_at_633_nm": {"ε1": 1.6, "ε2": 40}, "interband_ε2": {"0.5 eV": 63, "0.75 eV": 45, "1 eV": 42, "1.25 eV": 45, "1.5 eV": 44, "2 eV": 37, "3 eV": 19, "5 eV": 13}, "colour_CIELAB": {"L*": 83, "a*": -2, "b*": 2, "C*": 3}, "sunlight_absorbed_by_an_opaque_piece_percent": 38, "daylight_through_a_10_nm_film_percent": 11, "width_of_hyperbolic_range_eV": 0.0, "absorption_of_a_small_sphere_in_water_um2_per_um3": {"400 to 700 nm": 9.5, "700 to 1350 nm": 2.7}, "mean_interband_ε2_from_800_to_2500_nm": 46}, "structure": {"cell": {"a": 5.054, "c": 12.02}, "sites": [["Nb", "6c", 0, 0, 0.375], ["V", "9d", 0.5, 0, 0.5], ["Cr", "3a", 0, 0, 0]], "relaxed_in": "r²SCAN", "starting_structure": "a calculated one from the Alexandria database"}, "ground_state": {"method": "r²SCAN", "program": "dft", "energy_above_hull_meV_per_atom": 0, "magnetic_order": "none"}, "notes_on_the_results": {"notes": ["The free electrons' plasma energy is 3.15 eV (2.9 across c and 3.6 along c). The plasmon is given for light polarised along c, where the crystal conducts best. That polarisation's ε₁ first rises through zero at 0.61 eV, but with an ε₂ of 48 that is too damped to count as a plasmon. The lowest zero that is sharp, or has little loss, is the plasmon at 10.22 eV.", "Up to 8 eV, the mean ε₂ of the transitions between bands has a local peak of 26 at 4.5 eV. For light polarised along c, the ε₂ of the transitions between bands is already over 1 at 0.3 eV, the lowest energy that is looked at, so no onset is given. A clear window, in which it stays under 1 just above the plasmon, is looked for only where the plasmon lies under 5 eV.", "The absorption of a small sphere of it in water has no strong, clear peak between 0.5 and 5 eV, but rises to 26 μm² per μm³ by 5 eV. The sphere's plasmon needs ε₁ near −3.5 and a small ε₂.", "From 3.17 eV to 3.92 eV, ε₁ is negative for one polarisation and positive for another, and that is the widest of several such stretches. But to count as hyperbolic it has to be larger in size than ε₂ in both, and no such range is 0.05 eV wide. Within that stretch it comes nearest at 3.56 eV, where ε is 1.5 + 19i across c and −3.7 + 19i along c."]}, "run_times": {"this_property": ["r²SCAN single point with independent-particle optics (6 atoms, 9×9×9 k-mesh, 99 bands, k·p interpolation between the k-points): 55 s on 4 vCPUs (AMD EPYC)."]}}